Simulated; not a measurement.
{"material": "FeCo₂Si on 4H-SiC(0001)", "family": "contacts to silicon carbide", "design": {"semiconductor": "4H-SiC", "face": "(0001)", "contact": "FeCo2Si"}, "name": "FeCo₂Si on 4H-SiC(0001)", "semiconductor": "4H-SiC", "semiconductor_face": "(0001)", "contact": "FeCo2Si", "contact_structure": "Heusler type", "contact_space_group": "Fm-3m", "spin": "parallel moments", "terminating_element": null, "segregated_element": null, "method": "Periodic cells of alternating semiconductor and contact, each with two interfaces and its own orientation of the contact, which takes the strain. The learned potential PET-MAD chose each cell's endings and arrangement. Our DFT code then relaxed all but the semiconductor's middle in r²SCAN (PAW, 480 eV). A barrier joins r²SCAN's Fermi level to the bulk's HSE06 band edges through the electrostatic potential in that middle, with spin–orbit coupling in the valence edge. It is the named face's, and the interface energy is the mean of that face's and the opposite one's. The interface energy is against the bulk semiconductor and the strained contact, whose strain energy is the learned potential's, at the chemical potentials given, which are in the middle of any range that is left free, and against the pure element for any added atoms. That with no reservoir has each cell at the potentials that favour it least, of those that the two crystals allow. A relaxation has settled once its forces are under 0.12 eV/Å and the next step promises under 0.03 eV, or once they are under 0.35 eV/Å and two steps have gained under 0.03 eV.", "check_against_measurements": {"summary": "This method failed its comparison with measurements on such contacts. Against 8 published barriers of cleanly laid or reacted contacts on bare 6H-SiC, it was 0.39 eV off (root mean square), and 0.18 eV too high on average. Seven more, on oxygen-covered 3C-SiC, were 0.71 eV too low. Over all 15, the difference between two contacts was 0.51 eV off, which is worse than the 0.41 eV of predicting none, and had the right sign in only 12 of 23 pairs that differ by 0.2 eV or more. Most compounds, and interface energies, are unchecked. The calculated gaps are 0.11 to 0.14 eV under the measured ones in Hara's thesis (Kyoto University). So these values are this method's, and aren't known to be a real contact's.", "properties": {}}, "notes": ["with one cell, the barrier is that of the arrangement found, and another search could give a different one", "on this polar face the barrier is rough, as the potential's slope in the semiconductor's middle is followed in a straight line to the face", "every interface is clean and at 0 K; the search lets the outer 3 to 4 Å of each crystal mix, which for a reactive metal can take up most or all of the contact, as that may be only 11 Å thick", "the search is short and can miss the lowest arrangement, and the barriers have no image lowering or band bending", "the k-mesh is shifted to leave out the zone's centre, so states at a band's very edge aren't sampled; a negative barrier means that the Fermi level lies in the band, and its size is rough", "VASP supplied the band edges' small steps from the k-mesh to the true extrema, and the spin–orbit shift", "the learned potential has no spin; in r²SCAN the moments were set parallel and no other order was tried, though the real crystal may be antiferromagnetic or nonmagnetic", "the search could add or remove outer atoms, so the element that meets the contact needn't be the one that usually ends this face"], "caution": "Some of these results are doubtful; see the notes after them.", "electron_barrier_eV": 1.07, "hole_barrier_eV": 2.06, "hse06_band_gap_eV": 3.14, "interface_energy_J_per_m2": 3.48, "interface_energy_with_no_reservoir_J_per_m2": 3.96, "values_are": "means over the cells", "cells_without_a_result": 0, "barrier_standard_error_eV": 0.27, "barrier_standard_error_is": "from the 0.27 eV by which such a contact's cells usually scatter", "chemical_potentials_against_the_elements_eV": {"Si": -0.36, "C": -0.36, "Fe": -0.68, "Co": -0.34}, "cells": [{"contact_face": "(111)", "contact_strains_percent": [2.8, 2.8], "area_angstrom2": 57.4, "formula": "C63Co36Fe16Si87", "electron_barrier_eV": 1.07, "hole_barrier_eV": 2.06, "interface_energy_J_per_m2": 3.48, "rough_electron_barrier_at_the_opposite_face_eV": 1.05, "k_mesh": [4, 4, 1], "largest_force_eV_per_angstrom": 0.985, "relaxation_settled": false, "thickest_mixed_layer_angstrom": 0.9, "contact_atoms": 68, "contact_atoms_over_3.6_angstrom_from_the_semiconductors": 37, "structure_from_the_learned_potential": {"lattice_angstrom": [[-1.538, 7.991, 0.0], [-6.152, -5.327, 0.0], [2.58, 0.819, 37.138]], "species": ["Co", "Co", "Co", "Co", "Si", "Si", "Si", "Si", "Co", "Co", "Co", "Fe", "Fe", "Fe", "Co", "Co", "Co", "Fe", "Co", "Co", "Si", "Si", "Si", "Si", "Si", "Si", "Si", "C", "C", "C", "C", "C", "C", "C", "Si", "Si", "Si", "Si", "Si", "Si", "Si", "C", "C", "C", "C", "C", "C", "C", "Si", "Si", "Si", "Si", "Si", "Si", "Si", "C", "C", "C", "C", "C", "C", "C", "Si", "Si", "Si", "Si", "Si", "Si", "Si", "C", "C", "C", "C", "C", "C", "C", "Si", "Si", "Si", "Si", "Si", "Si", "Si", "C", "C", "C", "C", "C", "C", "C", "Si", "Si", "Si", "Si", "Si", "Si", "Si", "C", "C", "C", "C", "C", "C", "C", "Si", "Si", "Si", "Si", "Si", "Si", "Si", "C", "C", "C", "C", "C", "C", "C", "Si", "Si", "Si", "Si", "Si", "Si", "Si", "C", "C", "C", "C", "C", "C", "C", "Si", "Si", "Si", "Si", "Si", "Si", "Si", "C", "C", "C", "C", "C", "C", "C", "Si", "Si", "Si", "Si", "Si", "Si", "Si", "Co", "Co", "Co", "Co", "Co", "Si", "Si", "Si", "Si", "Co", "Si", "Co", "Co", "Fe", "Fe", "Fe", "Fe", "Co", "Co", "Co", "Co", "Si", "Si", "Si", "Si", "Co", "Co", "Co", "Co", "Fe", "Fe", "Fe", "Fe", "Co", "Co", "Co", "Co", "Si", "Si", "Si", "Si", "Co", "Co", "Co", "Co", "Fe", "Fe", "Fe", "Fe"], "cartesian_positions_angstrom": [[-6.571, 1.415, -16.301], [-3.944, 4.218, -16.336], [-6.268, -2.665, -16.216], [-3.079, 0.019, -15.916], [-1.538, 4.544, -15.723], [-0.53, -0.204, -15.293], [-4.299, 2.142, -15.459], [-4.214, -2.018, -15.513], [-5.347, 0.083, -14.87], [-3.521, 5.971, -14.9], [-1.775, 1.821, -14.849], [-6.437, -1.697, -13.836], [-5.937, 2.185, -13.838], [-2.87, 3.717, -13.892], [-1.45, 5.906, -13.743], [-5.079, 4.477, -13.777], [-5.92, -3.954, -13.722], [-1.685, -0.161, -13.424], [-3.913, -1.138, -13.432], [-3.658, 1.294, -13.436], [-3.342, 5.569, -12.493], [-5.768, 0.093, -12.475], [-1.649, 2.302, -12.483], [-4.492, 2.911, -12.265], [-7.563, 2.415, -12.218], [-4.906, -2.634, -12.235], [-3.08, -0.001, -11.854], [-3.12, 5.364, -10.513], [-6.09, 0.014, -10.504], [-1.557, 2.599, -10.51], [-4.589, 2.715, -10.386], [-7.655, 2.605, -10.358], [-4.675, -2.66, -10.368], [-3.082, -0.001, -10.105], [-1.538, 4.435, -9.957], [-4.626, 4.481, -9.784], [-6.186, -3.588, -9.779], [-6.102, 1.761, -9.773], [-3.068, 1.826, -9.703], [-4.664, -0.899, -9.69], [-1.507, -0.928, -9.704], [-1.541, 4.434, -7.981], [-6.169, -3.567, -7.891], [-4.617, 4.463, -7.893], [-6.134, 1.764, -7.884], [-3.07, 1.797, -7.838], [-4.642, -0.899, -7.829], [-1.523, -0.908, -7.839], [-3.072, 3.575, -7.257], [-6.182, -1.788, -7.252], [-1.522, 6.192, -7.258], [-6.149, 3.55, -7.257], [-1.536, 0.881, -7.224], [-4.61, 0.89, -7.223], [-3.081, -1.775, -7.22], [-1.544, 0.886, -5.343], [-3.068, 3.564, -5.36], [-6.165, -1.782, -5.356], [-1.527, 6.207, -5.362], [-3.075, -1.776, -5.339], [-4.614, 0.884, -5.344], [-6.15, 3.551, -5.362], [-6.153, -3.557, -4.724], [-1.537, 4.442, -4.72], [-4.619, -0.893, -4.723], [-6.151, 1.775, -4.723], [-1.531, -0.891, -4.724], [-3.08, 1.782, -4.724], [-4.611, 4.438, -4.724], [-6.152, -3.552, -2.836], [-1.538, 4.44, -2.836], [-4.614, -0.888, -2.836], [-6.152, 1.776, -2.836], [-1.538, -0.888, -2.836], [-3.076, 1.776, -2.836], [-4.614, 4.44, -2.836], [-4.614, -2.664, -2.205], [-6.152, 0.0, -2.205], [-3.076, 0.0, -2.205], [-4.614, 2.664, -2.205], [0.0, 0.0, -2.205], [-1.538, 2.664, -2.205], [-3.076, 5.327, -2.205], [-4.614, -2.664, -0.312], [-6.152, 0.0, -0.312], [-3.076, 0.0, -0.312], [-4.614, 2.664, -0.312], [0.0, 0.0, -0.312], [-1.538, 2.664, -0.312], [-3.076, 5.327, -0.312], [-6.152, -3.552, 0.312], [-1.538, 4.44, 0.312], [-4.614, -0.888, 0.312], [-6.152, 1.776, 0.312], [-1.538, -0.888, 0.312], [-3.076, 1.776, 0.312], [-4.614, 4.44, 0.312], [-6.152, -3.552, 2.199], [-1.538, 4.44, 2.199], [-4.614, -0.888, 2.199], [-6.152, 1.776, 2.199], [-1.538, -0.888, 2.199], [-3.076, 1.776, 2.199], [-4.614, 4.44, 2.199], [-1.538, 0.888, 2.83], [-3.076, 3.552, 2.83], [-6.152, -1.776, 2.83], [-1.538, 6.215, 2.83], [-3.076, -1.776, 2.83], [-4.614, 0.888, 2.83], [-6.152, 3.552, 2.83], [-1.534, 0.89, 4.733], [-3.085, 3.555, 4.727], [-6.148, -1.78, 4.724], [-1.527, 6.22, 4.723], [-3.071, -1.777, 4.733], [-4.618, 0.883, 4.728], [-6.149, 3.552, 4.732], [-6.143, -3.552, 5.359], [-1.538, 4.441, 5.335], [-4.614, -0.897, 5.348], [-6.147, 1.782, 5.36], [-1.526, -0.889, 5.344], [-3.084, 1.78, 5.339], [-4.617, 4.442, 5.365], [-4.613, -0.9, 7.232], [-1.534, 4.441, 7.227], [-3.085, 1.789, 7.224], [-1.521, -0.894, 7.239], [-6.157, 1.784, 7.256], [-6.128, -3.554, 7.266], [-4.621, 4.437, 7.283], [-3.078, -0.0, 7.798], [-6.141, 0.005, 7.852], [-1.527, 2.659, 7.834], [-3.068, 5.319, 7.86], [-7.685, 2.669, 7.916], [-4.63, 2.655, 7.907], [-4.61, -2.648, 7.934], [-3.091, 0.012, 9.656], [-6.141, 0.005, 9.723], [-1.545, 2.66, 9.713], [-3.099, 5.297, 9.791], [-4.644, -2.632, 9.849], [-7.693, 2.681, 9.83], [-4.675, 2.65, 9.818], [-1.614, -0.895, 10.261], [-1.49, 4.414, 10.28], [-3.061, 1.76, 10.28], [-4.597, -0.762, 10.448], [-6.212, -3.5, 10.518], [-4.62, 4.424, 10.456], [-6.235, 1.689, 10.574], [-4.341, -2.436, 11.948], [-4.372, 2.392, 11.914], [-0.58, -0.058, 11.918], [-2.417, 5.449, 11.955], [-4.368, -0.032, 12.689], [-6.404, -0.974, 12.947], [-2.475, -1.338, 13.093], [-6.294, 3.558, 13.038], [-2.407, 1.053, 12.908], [-6.48, 1.354, 12.972], [-2.501, 3.412, 12.717], [-0.425, 2.176, 12.79], [-4.283, 4.438, 13.626], [-4.265, 1.907, 14.175], [-0.751, 0.046, 14.271], [-4.6, -2.159, 14.359], [-2.012, 5.195, 14.393], [-5.515, 0.025, 14.798], [-1.82, 2.581, 14.723], [-5.997, 3.227, 15.257], [-2.439, -1.501, 15.373], [-3.587, 3.702, 15.725], [-7.128, 1.327, 15.704], [-2.838, 0.668, 15.529], [-6.045, -3.156, 15.786], [-4.758, 1.476, 16.551], [-0.867, 4.235, 16.352], [-3.716, -3.038, 16.657], [-0.641, 0.272, 16.769], [-4.61, -0.981, 16.572], [-2.321, 2.388, 17.145], [-6.009, 3.106, 17.804], [-2.832, 5.512, 17.031], [-3.8, 3.967, 18.664], [-6.917, 0.968, 17.896], [-2.811, 0.003, 17.808], [-5.922, -2.748, 18.021], [-4.219, 1.715, 18.69], [-1.439, 4.234, 18.585], [-3.568, -2.042, 18.647], [-0.398, 0.452, 18.994], [-5.211, -0.372, 19.002], [-1.898, 2.162, 19.476], [-6.022, 4.174, 19.867], [-2.856, 6.298, 19.342], [-6.087, -2.084, 20.304], [-2.934, 0.149, 20.112], [-6.341, 1.751, 20.029], [-3.609, 4.495, 21.209]]}, "structure_relaxed_in_r2scan": {"lattice_angstrom": [[-1.538, 7.991, 0.0], [-6.152, -5.327, 0.0], [2.295, 0.408, 37.694]], "species": ["Co", "Co", "Co", "Co", "Si", "Si", "Si", "Si", "Co", "Co", "Co", "Fe", "Fe", "Fe", "Co", "Co", "Co", "Fe", "Co", "Co", "Si", "Si", "Si", "Si", "Si", "Si", "Si", "C", "C", "C", "C", "C", "C", "C", "Si", "Si", "Si", "Si", "Si", "Si", "Si", "C", "C", "C", "C", "C", "C", "C", "Si", "Si", "Si", "Si", "Si", "Si", "Si", "C", "C", "C", "C", "C", "C", "C", "Si", "Si", "Si", "Si", "Si", "Si", "Si", "C", "C", "C", "C", "C", "C", "C", "Si", "Si", "Si", "Si", "Si", "Si", "Si", "C", "C", "C", "C", "C", "C", "C", "Si", "Si", "Si", "Si", "Si", "Si", "Si", "C", "C", "C", "C", "C", "C", "C", "Si", "Si", "Si", "Si", "Si", "Si", "Si", "C", "C", "C", "C", "C", "C", "C", "Si", "Si", "Si", "Si", "Si", "Si", "Si", "C", "C", "C", "C", "C", "C", "C", "Si", "Si", "Si", "Si", "Si", "Si", "Si", "C", "C", "C", "C", "C", "C", "C", "Si", "Si", "Si", "Si", "Si", "Si", "Si", "Co", "Co", "Co", "Co", "Co", "Si", "Si", "Si", "Si", "Co", "Si", "Co", "Co", "Fe", "Fe", "Fe", "Fe", "Co", "Co", "Co", "Co", "Si", "Si", "Si", "Si", "Co", "Co", "Co", "Co", "Fe", "Fe", "Fe", "Fe", "Co", "Co", "Co", "Co", "Si", "Si", "Si", "Si", "Co", "Co", "Co", "Co", "Fe", "Fe", "Fe", "Fe"], "cartesian_positions_angstrom": [[-6.642, 1.396, -16.536], [-3.71, 4.108, -16.439], [-6.218, -2.465, -16.304], [-3.032, -0.016, -16.038], [-1.497, 4.64, -15.761], [-0.526, -0.015, -15.447], [-4.322, 2.052, -15.604], [-4.162, -2.084, -15.505], [-5.375, -0.006, -15.009], [-3.47, 5.968, -14.942], [-1.87, 1.921, -14.976], [-6.496, -1.644, -13.794], [-6.032, 2.225, -13.952], [-2.79, 3.736, -13.848], [-1.456, 5.876, -13.68], [-5.007, 4.43, -13.79], [-5.93, -3.869, -13.766], [-1.658, -0.131, -13.528], [-3.906, -1.159, -13.469], [-3.72, 1.31, -13.502], [-3.404, 5.634, -12.46], [-5.682, 0.145, -12.459], [-1.663, 2.195, -12.451], [-4.556, 2.854, -12.249], [-7.584, 2.474, -12.214], [-4.803, -2.681, -12.227], [-3.068, 0.023, -11.916], [-3.129, 5.37, -10.507], [-6.069, 0.022, -10.506], [-1.555, 2.593, -10.505], [-4.598, 2.71, -10.373], [-7.66, 2.616, -10.354], [-4.666, -2.671, -10.361], [-3.078, 0.005, -10.15], [-1.532, 4.442, -9.972], [-4.626, 4.476, -9.771], [-6.183, -3.584, -9.769], [-6.11, 1.762, -9.764], [-3.071, 1.816, -9.708], [-4.644, -0.9, -9.705], [-1.515, -0.916, -9.71], [-1.539, 4.438, -7.986], [-6.165, -3.562, -7.88], [-4.613, 4.456, -7.882], [-6.133, 1.768, -7.876], [-3.072, 1.795, -7.839], [-4.636, -0.899, -7.835], [-1.524, -0.905, -7.84], [-3.067, 3.574, -7.258], [-6.18, -1.782, -7.255], [-1.521, 6.194, -7.261], [-6.15, 3.553, -7.253], [-1.537, 0.883, -7.229], [-4.61, 0.887, -7.225], [-3.08, -1.776, -7.225], [-1.539, 0.883, -5.342], [-3.071, 3.564, -5.357], [-6.162, -1.778, -5.353], [-1.529, 6.208, -5.36], [-3.076, -1.778, -5.338], [-4.61, 0.888, -5.34], [-6.154, 3.55, -5.356], [-6.154, -3.553, -4.724], [-1.537, 4.441, -4.721], [-4.617, -0.89, -4.723], [-6.15, 1.774, -4.724], [-1.533, -0.893, -4.724], [-3.073, 1.782, -4.724], [-4.614, 4.437, -4.724], [-6.152, -3.552, -2.836], [-1.538, 4.44, -2.836], [-4.614, -0.888, -2.836], [-6.152, 1.776, -2.836], [-1.538, -0.888, -2.836], [-3.076, 1.776, -2.836], [-4.614, 4.44, -2.836], [-4.614, -2.664, -2.205], [-6.152, 0.0, -2.205], [-3.076, 0.0, -2.205], [-4.614, 2.664, -2.205], [0.0, 0.0, -2.205], [-1.538, 2.664, -2.205], [-3.076, 5.327, -2.205], [-4.614, -2.664, -0.312], [-6.152, 0.0, -0.312], [-3.076, 0.0, -0.312], [-4.614, 2.664, -0.312], [0.0, 0.0, -0.312], [-1.538, 2.664, -0.312], [-3.076, 5.327, -0.312], [-6.152, -3.552, 0.312], [-1.538, 4.44, 0.312], [-4.614, -0.888, 0.312], [-6.152, 1.776, 0.312], [-1.538, -0.888, 0.312], [-3.076, 1.776, 0.312], [-4.614, 4.44, 0.312], [-6.152, -3.552, 2.199], [-1.538, 4.44, 2.199], [-4.614, -0.888, 2.199], [-6.152, 1.776, 2.199], [-1.538, -0.888, 2.199], [-3.076, 1.776, 2.199], [-4.614, 4.44, 2.199], [-1.538, 0.888, 2.83], [-3.076, 3.552, 2.83], [-6.152, -1.776, 2.83], [-1.538, 6.215, 2.83], [-3.076, -1.776, 2.83], [-4.614, 0.888, 2.83], [-6.152, 3.552, 2.83], [-1.536, 0.897, 4.729], [-3.077, 3.558, 4.724], [-6.143, -1.78, 4.72], [-1.522, 6.221, 4.721], [-3.063, -1.771, 4.729], [-4.616, 0.884, 4.725], [-6.144, 3.56, 4.729], [-6.141, -3.551, 5.359], [-1.53, 4.442, 5.33], [-4.608, -0.895, 5.345], [-6.144, 1.788, 5.356], [-1.517, -0.881, 5.344], [-3.082, 1.783, 5.34], [-4.61, 4.446, 5.363], [-4.608, -0.893, 7.224], [-1.522, 4.444, 7.211], [-3.076, 1.788, 7.222], [-1.514, -0.885, 7.232], [-6.147, 1.789, 7.252], [-6.133, -3.544, 7.255], [-4.612, 4.448, 7.274], [-3.073, 0.003, 7.805], [-6.134, 0.008, 7.848], [-1.526, 2.666, 7.84], [-3.051, 5.327, 7.84], [-7.674, 2.684, 7.904], [-4.614, 2.66, 7.894], [-4.611, -2.643, 7.923], [-3.083, 0.014, 9.659], [-6.134, -0.003, 9.722], [-1.53, 2.662, 9.716], [-3.074, 5.318, 9.737], [-4.63, -2.635, 9.84], [-7.677, 2.698, 9.814], [-4.655, 2.635, 9.794], [-1.59, -0.874, 10.255], [-1.488, 4.42, 10.283], [-3.042, 1.753, 10.312], [-4.585, -0.769, 10.463], [-6.202, -3.498, 10.55], [-4.594, 4.428, 10.368], [-6.227, 1.698, 10.548], [-4.248, -2.478, 11.976], [-4.378, 2.537, 11.91], [-0.628, -0.064, 11.999], [-2.628, 5.401, 11.875], [-4.357, -0.021, 12.677], [-6.338, -0.973, 12.948], [-2.482, -1.299, 13.115], [-6.286, 3.552, 13.047], [-2.427, 1.1, 12.876], [-6.516, 1.318, 12.904], [-2.44, 3.425, 12.776], [-0.422, 2.202, 12.852], [-4.249, 4.437, 13.773], [-4.469, 2.001, 14.194], [-0.658, 0.01, 14.376], [-4.566, -2.056, 14.418], [-2.013, 5.26, 14.364], [-5.594, 0.051, 14.875], [-2.077, 2.428, 14.862], [-6.123, 3.388, 15.318], [-2.31, -1.552, 15.459], [-3.721, 3.801, 15.947], [-7.056, 1.346, 15.996], [-3.1, 0.478, 15.566], [-6.151, -2.978, 15.925], [-4.708, 1.676, 16.663], [-1.222, 4.296, 16.469], [-3.81, -2.802, 16.832], [-0.784, 0.33, 16.748], [-5.01, -0.801, 17.02], [-2.298, 2.297, 17.366], [-6.239, 3.215, 17.802], [-2.983, 5.701, 17.49], [-3.943, 3.786, 18.704], [-6.915, 0.986, 18.228], [-2.922, -0.098, 17.941], [-6.104, -2.782, 18.218], [-4.42, 1.504, 18.902], [-1.522, 4.247, 18.924], [-3.746, -2.233, 19.039], [-0.702, 0.371, 19.113], [-5.327, -0.546, 19.597], [-2.192, 2.129, 19.769], [-6.061, 3.683, 20.077], [-2.973, 6.087, 19.887], [-6.093, -2.644, 20.504], [-2.953, -0.095, 20.365], [-6.712, 1.434, 20.467], [-3.801, 4.088, 21.435]]}}], "notes_on_the_results": {"notes": ["the relaxation of cell 1 stopped before it had settled, so those values aren't a fully relaxed interface's", "the search could add or remove atoms at the chemical potentials given, as if from a reservoir, and the interface energy includes what that gained; had the two crystals been their only source, with pure elements left over, the same cells would give 3.96 J/m², or less if those elements reacted in turn"]}, "run_times": ["structure search with the learned potential PET-MAD (202 atoms): 1,140 s on 16 vCPUs (AMD EPYC).", "r²SCAN relaxation in our DFT code (202 atoms): 4,773 s on 16 vCPUs (Intel Xeon).", "r²SCAN single point in our DFT code (202 atoms): 16,870 s on 16 vCPUs (Intel Xeon)."]}